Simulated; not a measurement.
{"formula": "YSc2Au2", "space_group": "P4/mbm", "property": "magnetic ground state among collinear orders", "method": {"name": "r²SCAN", "program": "dft", "known_error": "On metals with no moment on V to Ni or in an f shell in our tests, it told rightly whether a magnet has a net moment or is an antiferromagnet in 4 of 7, gave moments to 7 of 18 that have no magnetic order, and made weak magnets' moments several times too large. Its competing phases and elements may have used any of our builds. Put on one zero, their energies agreed within 0.13 meV per atom in nine of ten, but about one magnetic run in fifty ended in another state."}, "notes": ["The moments are spins alone, and a site's is that within a sphere whose radius is about 0.4 of its atom's shortest bond.", "The values with spin–orbit coupling rest on a further run, with no atom moved and the spins started along c. All the others leave it out."], "caution": "Some of these results are doubtful; see the notes after them.", "structure": {"cell": {"a": 7.878, "c": 3.57}, "sites": [["Y", "2a", 0, 0, 0], ["Sc", "4h", 0.1597, 0.6597, 0.5], ["Au", "4g", 0.3663, 0.8663, 0]], "relaxed_in": "r²SCAN", "starting_structure": "a calculated one from the Alexandria database"}, "values": {"magnetic_order": "ferromagnetic", "kind_of_order_is_decided_in_this_method": false, "net_moment_μB_per_formula_unit": 0.6, "magnetisation_T": 0.063, "site_moments_μB": {"Y": 0.1, "Sc": 0.08}, "spin_polarisation_at_fermi_level_percent": -3, "with_spin_orbit": {"net_spin_moment_μB_per_formula_unit": 0.0}, "without_it_on_the_same_k_points": {"net_spin_moment_μB_per_formula_unit": 0.26}, "list_of_orders": [{"order": "parallel spins", "energy_meV_per_magnetic_atom": 0}, {"order": "no moments", "energy_meV_per_magnetic_atom": 0.4}]}, "ground_state": {"method": "r²SCAN", "program": "dft", "energy_above_hull_meV_per_atom": 119}, "notes_on_the_results": {"notes": ["By their coarse meshes of k-points, the list's energies can be several meV off.", "The polarisation is averaged over about 0.1 eV, and is negative since it favours the minority spin.", "The magnetic order is undecided, since the lowest states are too close to rank with confidence. One of them has no moments, and the values are for another. DFT often gives a metal weak moments that the real one lacks, so this one's may not be real.", "No state is clearly lower than this one, of those found from seven collinear starts. The list's distances and energies, per Y or Sc atom, are from rougher runs with fewer k-points, on the structure relaxed from parallel spins. With the full k-points, and relaxed only where that promised a gain, the best other state lies 0.6 meV per Y or Sc atom higher. One rougher run, whose opposed spins are slight within the atomic spheres, ended 0.8 meV per Y or Sc atom below parallel spins, and isn't counted among the other states.", "Its states at the Fermi level have no value with spin–orbit coupling, since the ground state and the further runs with it and without it don't all have the same net moment, which may or may not be the coupling's doing.", "The moments vanish in a run with spin–orbit coupling, so the magnetic order that is given may exist only without it."]}}